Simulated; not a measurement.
{"formula": "CuNbTe2", "space_group": "P2_1/m", "property": "band gap", "method": {"name": "HSE06, without phonons or spin–orbit coupling, but for the values that name the coupling", "program": "dft", "known_error": "In our tests HSE06 closed several narrow gaps, of up to 0.3 eV, and an optical one of 0.75 eV. A zero can also be false where the real crystal has a lower symmetry."}, "notes": ["The calculation keeps the crystal's symmetry, so it could miss a gap that needs orbitals or charges to order, or atoms to pair."], "structure": {"cell": {"a": 6.784, "b": 3.851, "c": 7.32, "beta": 108.39}, "sites": [["Cu", "2e", 0.1032, 0.25, 0.0921], ["Nb", "2e", 0.3263, 0.25, 0.506], ["Te", "2e", 0.506, 0.25, 0.2134], ["Te", "2e", 0.9942, 0.25, 0.7089]], "relaxed_in": "r²SCAN", "starting_structure": "a calculated one from the Materials Project"}, "values": {"band_gap_eV": 0.0, "band_gap_with_spin_orbit_eV": 0.0}, "ground_state": {"method": "r²SCAN", "program": "dft", "energy_above_hull_meV_per_atom": 24, "band_gap_eV": 0.0, "band_gap_with_spin_orbit_eV": 0.0, "magnetic_order": "none"}, "notes_on_the_results": {"notes": ["When HSE06 is made self-consistent with spin–orbit coupling, there is still no gap."]}, "run_times": {"this_property": ["HSE06 single point with band energies (8 atoms, 80 k-points, bands at 11 k-points): 7.0 min on 16 vCPUs (Intel Xeon).", "HSE06 single point (8 atoms, 80 k-points): 44 s on 16 vCPUs (AMD EPYC).", "r²SCAN+SOC single point with band energies (8 atoms, 144 k-points, with a search for the band edges): 4.1 min on 16 vCPUs (AMD EPYC).", "HSE06+SOC single point with band energies (8 atoms, 80 k-points, bands at 3 k-points): 4.6 min on 32 vCPUs (AMD EPYC).", "Together these used 5.6 vCPU-hours."]}}